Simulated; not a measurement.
{"formula": "TbHg3", "space_group": "P6_3/mmc", "property": "relaxed structure and formation energy", "method": {"name": "r²SCAN", "program": "our DFT code", "known_error": "On compounds of trivalent lanthanides with 4f in the core in our tests, it missed measured volumes by 1.5% and five formation enthalpies by 0.1 eV per atom on average. Its competing phases and elements may have used one too. Put on one zero, their energies agreed within 0.13 meV per atom in nine of ten, but about one magnetic run in fifty ended in another state."}, "notes": ["A learned potential took the relaxation's first steps, and DFT finished it. No distortion of lower symmetry was looked for, except any that an order of spins or orbitals brings, so the crystal may be unstable against one.", "The values with spin–orbit coupling rest on a further run, with no atom moved. All the others leave it out. In our tests on six compounds, our DFT code and VASP differed by 0.01 eV per atom on average in the coupling's effect on the formation energy. The coupling's change in the states at the Fermi level is from a coarse mesh of k-points, which in our tests left it up to 0.06 per eV per atom off.", "The hull is built from a list of measured and predicted phases of these elements, in the same method. Most of those were relaxed by a learned potential and then loosely by DFT, which in a few left the potential's cell as it was.", "The states at the Fermi level are averaged over about 0.1 eV.", "Tb is calculated as trivalent, with its 4f electrons held in the core, so their moment and levels are left out. Its PAW file is pslibrary's, regenerated with an added f projector that was set by agreement with VASP.", "Holding 4f in the core leaves false steps in formation energy from one lanthanide to the next. The energy above the hull mostly cancels these steps. A frozen 4f shell overstates the lanthanides' contraction. In our r²SCAN tests against measured cells, insulators' volumes were typically 2% too large with Pr or Nd and 1 to 2% too small with Dy to Tm, against 0.5% too large with Y, La or Lu.", "Its values with spin–orbit coupling are our DFT code's without it, plus the changes that VASP finds in r²SCAN, since our DFT code can't add it with our PAW files that hold 4f electrons in the core."], "structure": {"cell": {"a": 6.611, "c": 4.935}, "sites": [["Tb", "2c", "1/3", "2/3", 0.25], ["Hg", "6h", 0.8344, 0.6688, 0.25]], "relaxed_in": "r²SCAN", "before_relaxation": {"source": "a calculated one from the Materials Project", "space_group": "P6_3/mmc", "cell": {"a": 6.625, "c": 4.949}, "sites": [["Tb", "2c", "1/3", "2/3", 0.25], ["Hg", "6h", 0.8347, 0.6694, 0.25]]}}, "values": {"formation_energy_eV_per_atom": -0.441, "energy_above_hull_meV_per_atom": 0, "band_gap_eV": 0.0, "states_at_fermi_level_per_eV_per_atom": 0.46, "unenhanced_sommerfeld_coefficient_mJ_per_K2_per_mol_of_atoms": 1.08, "density_g_per_cm3": 13.52, "volume_Å3_per_atom": 23.35, "magnetic_order_without_4f_moments": "none", "formation_energy_with_spin_orbit_eV_per_atom": -0.464, "band_gap_with_spin_orbit_eV": 0.0, "states_at_fermi_level_with_spin_orbit_per_eV_per_atom": 0.5, "dimensions_of_bonding": 3, "is_polar": false, "nearest_neighbours_Å": {"Hg–Hg": 3.11, "Tb–Hg": 3.13}, "neighbours": {"Tb": "12 Hg (6 at 3.13 and 6 at 3.31 Å) [anticuboctahedron]", "Hg": "8 Hg (4 at 3.11, 2 at 3.29 and 2 at 3.33 Å) and 4 Tb (2 at 3.13 and 2 at 3.31 Å) [anticuboctahedron]"}, "lowest_mixture_of_other_formulas": [{"formula": "Tb3Hg8", "space_group": "R-3m", "share_of_atoms": 0.786, "formation_energy_eV_per_atom": -0.428, "structure_is_from": "Alexandria"}, {"formula": "TbHg5", "space_group": "Cmmm", "share_of_atoms": 0.214, "formation_energy_eV_per_atom": -0.281, "structure_is_from": "Alexandria"}], "energy_above_that_mixture_meV_per_atom": -45}, "notes_on_the_results": {"notes": ["The formation energy is relative to hcp Tb (taken without spin, though weak 5d moments would lower it by about 20 meV per atom) and solid Hg.", "Another structure of this formula, one built by analogy with a form of TbCd₃, in space group Cmcm, lies 6 meV per atom above the crystal.", "The relaxed crystal is itself among the listed phases, one from the Materials Project, and the Materials Project or the COD lists a sample in its space group.", "No lower state came from starting with parallel or opposed spins."]}, "run_times": {"relaxation_and_ground_state": ["The learned potential PET-OMat, first guess at the structure, which DFT may not use (8 atoms): 10 s on 4 vCPUs (AMD EPYC).", "Our DFT code, r²SCAN single point, 10 runs (8 atoms): from 8 s (189 k-points, spin-polarised, light settings) to 18 s (640 k-points) on 4 vCPUs (AMD EPYC), summing to 2.0 min.", "Our DFT code, r²SCAN single point, 3 runs (16 atoms, spin-polarised, light settings): from 11 s (126 k-points) to 13 s (108 k-points) on 16 vCPUs (AMD EPYC), summing to 37 s.", "Our DFT code, r²SCAN relaxation (8 atoms, 288 k-points, 5 steps): 34 s on 4 vCPUs (AMD EPYC).", "Our DFT code, r²SCAN relaxation (8 atoms, 640 k-points, 4 steps): 12 s on 16 vCPUs (AMD EPYC).", "Our DFT code, r²SCAN single point with band energies (8 atoms, 288 k-points, bands at 116 k-points): 27 s on 4 vCPUs (AMD EPYC)."]}}